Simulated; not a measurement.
{"series": "SiHF2* → SiF2* + H*, on the clean faces of conductors", "what_changes": "the face", "about": "These values are gathered from the members' own records, and the series may have further members that aren't given here. A pair of members is compared in the methods that have both. The methods disagree on it if two put it in opposite orders, each by more than any stated margin, and it's otherwise too close to tell if one is within that margin. Signs are counted likewise. A percentage is null where the mean size is within the margin. Agreement between methods doesn't show that they're right.", "quantities": [{"quantity": "the reaction's energy, in eV", "methods_and_checks": ["Plane-wave PAW DFT. rev-vdW-DF2 made the structures and vibrations, from starts that learned potentials proposed, and r²SCAN+rVV10, optB88-vdW and RPBE are single points on those structures. optB88-vdW is close kin to rev-vdW-DF2, so their agreement shows little, and RPBE has no dispersion, so it binds large fragments too weakly. A star marks what is adsorbed. Each fragment is alone in its cell on a clean face, where a film that grows is crowded and rough. Energies are electronic, with no zero-point energy unless they say so. Against 9 binding energies of H, O and small molecules on Ru, Rh and Ir, derived from measurements, the mean absolute error was 0.33 eV (29% of the mean size) in rev-vdW-DF2, 0.49 (43%) in r²SCAN+rVV10, 0.33 (29%) in optB88-vdW and 0.29 (25%) in RPBE. In rev-vdW-DF2, all of them were too strong. RPBE's error is mostly that of NH₃ and two alkanes, which it binds too weakly or not at all. In rev-vdW-DF2, 7 differences between them of over 0.2 eV (0.61 on average) were 25% off, and 100% had the right sign. So rev-vdW-DF2 missed our pass mark (0.2 eV and 25%, with differences under 50% off and 85% right in sign). Trends between faces are barely tested. No measured case had a halogen, a precursor or a large ligand, or was on Mo or a compound."], "members": [{"member": "C49-TiSi₂(021)", "rev-vdW-DF2": -0.23, "r²SCAN+rVV10": -0.36, "optB88-vdW": -0.18, "RPBE": -0.29}, {"member": "C54-TiSi₂(111)", "rev-vdW-DF2": -0.12, "r²SCAN+rVV10": -0.13, "optB88-vdW": -0.06, "RPBE": -0.05}, {"member": "C54-TiSi₂(131)", "rev-vdW-DF2": 0.14, "r²SCAN+rVV10": 0.18, "optB88-vdW": 0.16, "RPBE": 0.17}, {"member": "CoSi(100)", "rev-vdW-DF2": 0.2, "r²SCAN+rVV10": 0.42, "optB88-vdW": 0.12, "RPBE": 0.09}, {"member": "CoSi₂(110)", "rev-vdW-DF2": 0.06, "r²SCAN+rVV10": 0.02, "optB88-vdW": 0.08, "RPBE": 0.1}, {"member": "CoSi₂(111)", "rev-vdW-DF2": -0.14, "r²SCAN+rVV10": -0.32, "optB88-vdW": -0.05, "RPBE": -0.15}, {"member": "CsCl-type RuSi(110)", "rev-vdW-DF2": 0.17, "r²SCAN+rVV10": 0.24, "optB88-vdW": 0.17, "RPBE": 0.2}, {"member": "HfSi(210)", "rev-vdW-DF2": 0.07, "r²SCAN+rVV10": 0.11, "optB88-vdW": 0.15, "RPBE": 0.14}, {"member": "Ir(100)", "rev-vdW-DF2": -1.27, "r²SCAN+rVV10": -1.44, "optB88-vdW": -1.16, "RPBE": -1.18}, {"member": "Ir(111)", "rev-vdW-DF2": -1.02, "r²SCAN+rVV10": -1.17, "optB88-vdW": -0.91, "RPBE": -0.93}, {"member": "Ir(211)", "rev-vdW-DF2": -1.35, "r²SCAN+rVV10": -1.51, "optB88-vdW": -1.23, "RPBE": -1.29}, {"member": "IrSi(011)", "rev-vdW-DF2": -0.3, "r²SCAN+rVV10": -0.4, "optB88-vdW": -0.25, "RPBE": -0.24}, {"member": "MnP-type RhSi(011)", "rev-vdW-DF2": -0.21, "r²SCAN+rVV10": -0.23, "optB88-vdW": -0.25, "RPBE": -0.22}, {"member": "Mo(110)", "rev-vdW-DF2": -0.11, "r²SCAN+rVV10": -0.12, "optB88-vdW": -0.09, "RPBE": -0.09}, {"member": "Mo(111)", "rev-vdW-DF2": -0.12, "r²SCAN+rVV10": -0.1, "optB88-vdW": -0.12, "RPBE": -0.12}, {"member": "Mo(321)", "rev-vdW-DF2": -0.27, "r²SCAN+rVV10": -0.28, "optB88-vdW": -0.27, "RPBE": -0.3}, {"member": "Mo₃Si(110)", "rev-vdW-DF2": 0.34, "r²SCAN+rVV10": 0.35, "optB88-vdW": 0.38, "RPBE": 0.39}, {"member": "Mo₅Si₃(110)", "rev-vdW-DF2": -0.04, "r²SCAN+rVV10": -0.02, "optB88-vdW": -0.03, "RPBE": -0.03}, {"member": "NbSi₂(10-12)", "rev-vdW-DF2": -0.17, "r²SCAN+rVV10": -0.22, "optB88-vdW": -0.2, "RPBE": -0.24}, {"member": "NiSi(010)", "rev-vdW-DF2": -0.39, "r²SCAN+rVV10": -0.54, "optB88-vdW": -0.43, "RPBE": -0.41}, {"member": "NiSi(111)", "rev-vdW-DF2": -0.52, "r²SCAN+rVV10": -0.64, "optB88-vdW": -0.47, "RPBE": -0.48}, {"member": "NiSi₂(111)", "rev-vdW-DF2": 0.22, "r²SCAN+rVV10": 0.22, "optB88-vdW": 0.24, "RPBE": 0.23}, {"member": "Pt(111)", "rev-vdW-DF2": -1.06, "r²SCAN+rVV10": -1.25, "optB88-vdW": -0.9, "RPBE": -0.92}, {"member": "PtSi(011)", "rev-vdW-DF2": -0.35, "r²SCAN+rVV10": -0.38, "optB88-vdW": -0.3, "RPBE": -0.22}, {"member": "Rh(100)", "rev-vdW-DF2": -1.08, "r²SCAN+rVV10": -1.17, "optB88-vdW": -0.98, "RPBE": -0.99}, {"member": "Rh(111)", "rev-vdW-DF2": -1.04, "r²SCAN+rVV10": -1.14, "optB88-vdW": -0.9, "RPBE": -0.93}, {"member": "Rh(211)", "rev-vdW-DF2": -1.21, "r²SCAN+rVV10": -1.35, "optB88-vdW": -1.06, "RPBE": -1.05}, {"member": "Ru(0001)", "rev-vdW-DF2": -0.07, "r²SCAN+rVV10": -0.03, "optB88-vdW": -0.06, "RPBE": -0.05}, {"member": "TaSi₂(10-12)", "rev-vdW-DF2": -0.05, "r²SCAN+rVV10": -0.1, "optB88-vdW": -0.07, "RPBE": -0.1}, {"member": "Ti₅Si₃(0001)", "note": "SiHF2* has no spin in r²SCAN+rVV10, which would make the slab a stronger magnet. Its energy includes rev-vdW-DF2's change with spin less the clean slab's, of -0.02 eV. SiHF2* had the program's warning on its electronic state: unconfirmed state. SiF2* has no spin in r²SCAN+rVV10, which would make the slab a stronger magnet. Its energy includes rev-vdW-DF2's change with spin less the clean slab's, of -0.01 eV. SiF2* had the program's warning on its electronic state: unconfirmed state. H* has no spin in r²SCAN+rVV10, which would make the slab a stronger magnet. Its energy includes rev-vdW-DF2's change with spin less the clean slab's, of -0.03 eV. H* had the program's warning on its electronic state: changed order, unconfirmed state.", "rev-vdW-DF2": -0.8, "r²SCAN+rVV10": -0.79, "optB88-vdW": -0.79, "RPBE": -0.59}, {"member": "W(110)", "rev-vdW-DF2": -0.14, "r²SCAN+rVV10": -0.16, "optB88-vdW": -0.11, "RPBE": -0.13}, {"member": "ZrSi₂(021)", "r²SCAN+rVV10": -0.47, "optB88-vdW": -0.31, "RPBE": -0.41}, {"member": "hexagonal MoSi₂(10-11)", "note": "SiHF2* moves an atom of the slab by 0.97 Å, so it doesn't simply lie on the face as that was cut. SiHF2* has a pose 0.25 eV lower in rev-vdW-DF2 that counts as broken, though its Si–H distance is only 2.18 Å, so its energy depends on where a bond is taken to end.", "rev-vdW-DF2": -0.63, "r²SCAN+rVV10": -0.67, "optB88-vdW": -0.68, "RPBE": -0.76}, {"member": "tetragonal MoSi₂(110)", "rev-vdW-DF2": 0.03, "r²SCAN+rVV10": 0.15, "optB88-vdW": 0.02, "RPBE": 0.03}, {"member": "tetragonal MoSi₂(112)", "rev-vdW-DF2": -0.18, "r²SCAN+rVV10": -0.29, "optB88-vdW": -0.13, "RPBE": -0.01}, {"member": "tetragonal WSi₂(112)", "rev-vdW-DF2": -0.26, "r²SCAN+rVV10": -0.4, "optB88-vdW": -0.2, "RPBE": -0.08}, {"member": "δ-Ni₂Si(100)", "rev-vdW-DF2": 0.31, "optB88-vdW": 0.34, "RPBE": 0.36}]}, {"quantity": "the barrier, as the rise from the reactants to the highest of them, the top and the products, in eV", "methods_and_checks": ["Plane-wave PAW DFT. rev-vdW-DF2 made the structures and vibrations, from starts that learned potentials proposed, and r²SCAN+rVV10, optB88-vdW and RPBE are single points on those structures. optB88-vdW is close kin to rev-vdW-DF2, so their agreement shows little, and RPBE has no dispersion, so it binds large fragments too weakly. A star marks what is adsorbed. Each fragment is alone in its cell on a clean face, where a film that grows is crowded and rough. Energies are electronic, with no zero-point energy unless they say so. Against 15 barriers of small molecules on Ru, Rh, Ir and NiAl, derived from measurements (three are those of functionals that match molecular beams, one of them RPBE), the mean absolute error was 0.41 eV (46% of the mean size) in rev-vdW-DF2, 0.50 (55%) in r²SCAN+rVV10, 0.35 (39%) in optB88-vdW and 0.16 (18%) in RPBE. On average rev-vdW-DF2 put the 7 from the gas 0.56 eV (77%) too low, the 5 splittings on the surface 0.29 eV (31%) too low and the 3 recombinations 0.28 eV (22%) too high. In rev-vdW-DF2, 29 differences between them of over 0.2 eV (0.87 on average) were 58% off, and 86% had the right sign. So rev-vdW-DF2 missed our pass mark (0.2 eV and 25%, with differences under 50% off and 85% right in sign). RPBE met it. Trends between faces are barely tested. No measured case had a halogen, a precursor or a large ligand, or was on Mo or a silicide."]}]}